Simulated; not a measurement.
{"material": "I4/mmm Pt₂Si(101) on P4/nmm InBi(001)", "family": "joints between two conductors", "design": {"substrate": "InBi", "film": "Pt2Si", "fit": 1}, "method": "One abrupt interface between two stoichiometric slabs in vacuum, at 0 K, with the film strained to the substrate. Indices are on the axes of each space group's standard setting. Each crystal was relaxed beforehand in r²SCAN+rVV10 in VASP. The learned potential PET-MAD ranked its faces and endings, and with D3 chose the arrangement, and but for magnetic metals and some other magnets set the film's thinning and inner displacements and each slab's far face, which DFT holds as they are. r²SCAN+rVV10 in our DFT code (PAW, 480 eV, dipole correction) relaxed up to 6 Å on each side of the interface, and the same atoms of each slab alone, for up to three pairs of endings. The values are those of the pair with the highest work of separation less the cost of its two cuts, which is the potential's less what the bare slabs gain in DFT.", "check_against_measurements": {"summary": "The works were compared with published values for 30 pairs. The 6 pairs of solid elements, whose values rest on estimated surface energies, were 0.27 J/m² off (root mean square), but the 24 of a metal on a carbide, nitride or boride, mostly measured as liquid drops and then raised by 28% (the median by which the solid metals' calculated surface energies exceed their liquids' measured surface tensions), were 1.3 J/m² too high on average, and their differences hardly beat predicting none (1.15 against 1.26 J/m²). The work functions of 41 faces, nearly all of elements, were 0.31 eV off, and 0.11 eV too low on average. Works between other compounds, and the distance, are unchecked. About a fifth of the library was added after this comparison: most of its magnets, ordered alloys and semimetals, every crystal of over 24 atoms, and those with Pr, Nd or a noble gas.", "properties": {"work of separation": {"bar": "missed, with an error in a change of 1.18 J/m², against a bar of 0.45 and 1.44 for predicting no change", "least_change_taken_as_resolved": "1.45 J/m²"}, "contact potential": {"bar": "missed, with an error in a change of 0.41 eV, against a bar of 0.30 and 0.82 for predicting no change", "least_change_taken_as_resolved": "0.45 eV"}}}, "warnings": ["Nothing tests how far the two crystals would react in time, or whether this interface could be grown. Other faces, endings or oxygen contents can give very different values."], "caution": "Some of these results are doubtful; see the notes after them.", "substrate": {"formula": "InBi", "space_group": "P4/nmm", "lattice_lengths_A": [4.867, 4.867, 5.165], "face": "(001)", "cells_in_the_ending": 1, "outer_planes_before_relaxing": "Bi, In₂ at 1.9 Å", "on_the_relaxed_bare_face": "each element's outermost atom lies at a depth of 0.0 Å for Bi and 1.8 Å for In", "bare_work_function_eV": 4.47}, "film": {"formula": "Pt2Si", "space_group": "I4/mmm", "lattice_lengths_A": [3.938, 3.938, 5.954], "face": "(101)", "cells_in_the_ending": 1, "outer_planes_before_relaxing": "Pt, Si at 0.8 Å, Pt at 1.6 Å", "on_the_relaxed_bare_face": "each element's outermost atom lies at a depth of 0.0 Å for Pt and 0.5 Å for Si", "note": "The lattice lengths are the unstrained crystal's, and the bare levels the strained film's.", "bare_work_function_eV": 5.05}, "fit": "5 cells of Pt₂Si(101) on 3 of InBi(001), with [1-3-1] along [110], in 71.1 Å² and 96 atoms; the film is strained by +2.7% and −1.6% in the plane and −0.5% along its normal", "values": {"work_of_separation_J_per_m2": 1.34, "shortest_distance_across_A": 2.73, "contact_potential_eV": 0.58}, "standard_errors": {}, "definitions": {"work_of_separation_J_per_m2": "The energy to part the interface into two relaxed slabs, with the film still strained.", "shortest_distance_across_A": "The shortest distance between an atom of the substrate and one of the film.", "contact_potential_eV": "The film's work function less the substrate's, on the bare faces that join."}, "search": ["the learned potential PET-MAD, with D3's dispersion, relaxed 32 placings, and has a work of separation of 1.57 J/m² for this one", "InBi ends, before relaxing and in one cell of its face, in Bi, In₂ at 1.9 Å", "Pt₂Si ends, before relaxing and in one cell of its face, in Pt, Si at 0.8 Å, Pt at 1.6 Å"], "other_endings": [], "bonding": "shortest distance across 2.73 Å (Pt–In, the film's atom first); contacts within 1.17 times their covalent radii and 0.7 Å of both atoms' shortest: Pt–In 12.7 per nm² at 2.73–3.21 Å, Pt–Bi 11.3 per nm² at 2.84–3.07 Å", "structure": {"cell_A": [[4.867, 4.867, 0.0], [-9.735, 4.867, 0.0], [0.0, 0.0, 40.32]], "symbols": "Bi In In Bi Bi In In Bi Bi In In Bi Bi In In Bi Bi In In Bi Bi In In Bi Bi In In Bi Bi In In Bi Bi In In Bi Pt Si Pt Pt Si Pt Pt Si Pt Pt Si Pt Pt Si Pt Pt Si Pt Pt Si Pt Pt Si Pt Pt Si Pt Pt Si Pt Pt Si Pt Pt Si Pt Pt Si Pt Pt Si Pt Pt Si Pt Pt Si Pt Pt Si Pt Pt Si Pt Pt Si Pt Pt Si Pt", "substrate_atoms": 36, "positions_from_the_learned_potential_A": [[-4.85, 7.31, 6.7], [-4.86, 4.87, 8.49], [-2.42, 7.3, 8.49], [-2.43, 4.87, 10.38], [-4.87, 7.3, 11.7], [-4.87, 4.87, 13.6], [-2.43, 7.3, 13.6], [-2.43, 4.87, 15.49], [-6.23, 7.91, 18.09], [-4.83, 5.26, 17.59], [-2.32, 7.44, 17.68], [-3.12, 5.47, 20.37], [0.01, 2.44, 6.7], [0.0, 0.0, 8.49], [-7.29, 7.3, 8.49], [-7.3, 4.87, 10.38], [-0.0, 2.43, 11.7], [0.0, 0.0, 13.6], [2.43, 2.43, 13.6], [-7.3, 4.87, 15.49], [0.84, 1.54, 17.99], [0.42, 1.48, 20.94], [-5.74, 7.57, 20.95], [-6.7, 3.62, 20.81], [-4.85, 2.44, 6.7], [0.0, 4.87, 8.49], [-2.42, 2.44, 8.49], [2.43, 4.87, 10.38], [0.0, 7.3, 11.7], [-0.0, 4.87, 13.6], [-2.43, 2.43, 13.6], [2.43, 4.87, 15.49], [-4.01, 2.19, 17.53], [-0.37, 4.32, 17.78], [-2.04, 2.78, 19.76], [0.99, 5.27, 20.82], [1.35, 5.41, 33.62], [-4.18, 2.8, 33.17], [-1.89, 2.17, 32.21], [-4.15, 2.85, 30.64], [-1.89, 2.2, 29.81], [1.34, 5.44, 29.02], [-2.02, 2.24, 27.37], [1.21, 5.49, 26.56], [-4.32, 2.89, 25.75], [1.14, 5.51, 24.13], [-0.51, 3.85, 23.28], [-2.07, 2.17, 22.42], [-6.44, 3.46, 33.62], [-7.1, 5.72, 33.17], [-4.81, 5.09, 32.21], [-7.07, 5.77, 30.64], [-4.81, 5.12, 29.81], [-6.45, 3.5, 29.02], [-4.94, 5.16, 27.37], [-6.56, 3.54, 26.57], [-7.24, 5.81, 25.78], [-6.58, 3.57, 24.15], [-3.36, 6.8, 23.37], [-5.0, 5.22, 22.49], [-2.55, 4.43, 33.62], [-3.2, 6.7, 33.17], [-0.91, 6.06, 32.21], [-3.17, 6.74, 30.64], [-0.92, 6.1, 29.81], [-2.55, 4.47, 29.02], [-1.05, 6.14, 27.37], [-2.68, 4.51, 26.56], [-3.34, 6.78, 25.79], [-2.72, 4.52, 24.09], [-4.32, 2.9, 23.26], [-1.13, 6.2, 22.44], [0.38, 1.51, 33.62], [-0.28, 3.78, 33.17], [2.01, 3.14, 32.21], [-0.25, 3.82, 30.64], [2.0, 3.18, 29.81], [0.37, 1.55, 29.02], [1.87, 3.22, 27.37], [0.23, 1.59, 26.58], [-0.45, 3.86, 25.75], [0.19, 1.6, 24.17], [3.44, 4.86, 23.31], [1.8, 3.2, 22.6], [-5.47, 7.35, 33.62], [3.61, 4.75, 33.17], [-3.83, 8.98, 32.21], [3.64, 4.79, 30.64], [-3.84, 9.02, 29.81], [-5.47, 7.39, 29.02], [-3.97, 9.06, 27.37], [-5.6, 7.44, 26.59], [3.45, 4.84, 25.77], [-5.62, 7.46, 24.18], [-7.25, 5.83, 23.33], [-4.03, 9.06, 22.53]], "relaxed_positions_A": [[-4.85, 7.31, 6.7], [-4.86, 4.87, 8.49], [-2.42, 7.3, 8.49], [-2.43, 4.87, 10.38], [-4.87, 7.3, 11.7], [-4.87, 4.87, 13.6], [-2.43, 7.3, 13.6], [-2.43, 4.87, 15.49], [-6.24, 8.01, 18.17], [-4.92, 5.31, 17.66], [-2.55, 7.44, 17.71], [-3.15, 5.49, 20.4], [0.01, 2.44, 6.7], [0.0, 0.0, 8.49], [-7.29, 7.3, 8.49], [-7.3, 4.87, 10.38], [0.0, 2.43, 11.7], [0.0, 0.0, 13.6], [2.43, 2.43, 13.6], [-7.3, 4.87, 15.49], [0.88, 1.46, 18.07], [0.34, 1.51, 20.99], [-5.76, 7.56, 21.02], [-6.75, 3.68, 20.78], [-4.85, 2.44, 6.7], [0.0, 4.87, 8.49], [-2.42, 2.44, 8.49], [2.43, 4.87, 10.38], [0.0, 7.3, 11.7], [0.0, 4.87, 13.6], [-2.43, 2.43, 13.6], [2.43, 4.87, 15.49], [-4.19, 2.2, 17.6], [-0.39, 4.21, 17.85], [-2.18, 2.78, 19.77], [0.93, 5.25, 20.78], [1.42, 5.35, 33.64], [-4.11, 2.75, 33.19], [-1.82, 2.12, 32.23], [-4.07, 2.79, 30.66], [-1.82, 2.15, 29.84], [1.41, 5.39, 29.04], [-1.95, 2.19, 27.4], [1.26, 5.44, 26.58], [-4.29, 2.87, 25.76], [1.11, 5.52, 24.14], [-0.54, 3.87, 23.29], [-2.09, 2.17, 22.45], [-6.37, 3.41, 33.64], [-7.03, 5.67, 33.19], [-4.74, 5.04, 32.23], [-6.99, 5.71, 30.66], [-4.74, 5.07, 29.84], [-6.38, 3.44, 29.04], [-4.87, 5.11, 27.4], [-6.52, 3.5, 26.61], [-7.2, 5.78, 25.8], [-6.58, 3.56, 24.18], [-3.38, 6.8, 23.38], [-5.05, 5.23, 22.5], [-2.47, 4.38, 33.64], [-3.13, 6.64, 33.19], [-0.84, 6.01, 32.23], [-3.1, 6.69, 30.66], [-0.85, 6.04, 29.84], [-2.48, 4.42, 29.04], [-0.97, 6.08, 27.4], [-2.63, 4.46, 26.58], [-3.3, 6.74, 25.8], [-2.74, 4.52, 24.1], [-4.35, 2.9, 23.26], [-1.18, 6.24, 22.41], [0.45, 1.46, 33.64], [-0.21, 3.72, 33.19], [2.08, 3.09, 32.23], [-0.18, 3.77, 30.66], [2.07, 3.12, 29.84], [0.44, 1.5, 29.04], [1.95, 3.16, 27.4], [0.28, 1.56, 26.61], [-0.42, 3.84, 25.76], [0.18, 1.6, 24.2], [3.41, 4.86, 23.35], [1.78, 3.23, 22.64], [-5.39, 7.3, 33.64], [3.68, 4.7, 33.19], [-3.76, 8.93, 32.23], [3.71, 4.74, 30.66], [-3.77, 8.96, 29.84], [-5.4, 7.34, 29.04], [-3.89, 9.0, 27.4], [-5.55, 7.4, 26.62], [3.48, 4.81, 25.79], [-5.62, 7.46, 24.21], [-7.26, 5.85, 23.36], [-4.03, 9.07, 22.58]], "largest_force_eV_per_A": 0.042}, "notes_on_the_results": {"warnings": ["The joined cell has rearranged, moving an atom of In in InBi by 2.7 Å, and another search could end elsewhere.", "The calculated cell of InBi differs in shape from its measured one by over 5%, so the fit and the strains may not be the real crystal's.", "In the joined cell, through much of the slab of InBi, some distances between neighbours have changed by about 0.7 Å beyond any strain, so it may no longer have the structure that is named."]}, "run_times": ["structure search with the learned potential PET-MAD and D3 (96 atoms): 237 s on 16 vCPUs (AMD EPYC).", "r²SCAN+rVV10 relaxation of a slab in our DFT code, 3 runs (36 to 96 atoms): 26 to 296 s each on 16 vCPUs (AMD EPYC, Intel Xeon).", "r²SCAN+rVV10 single point of a slab in our DFT code, 3 runs (36 to 96 atoms): 37 to 229 s each on 16 vCPUs (AMD EPYC)."]}